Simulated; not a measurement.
{"formula": "TiAl3", "space_group": "Pm-3m", "property": "Bader charges", "method": {"name": "r²SCAN, with Bader's analysis of the density", "program": "our DFT code", "known_error": "In our tests on over 100 crystals, our DFT code's and VASP's mean charges of an element differed by 0.01 e in the median, and by about 0.3 e at most, in perchlorates, where our DFT code's match a calculation with all the electrons."}, "notes": ["A Bader charge is not an oxidation state: in a salt it's usually smaller, and in an alloy it also counts how the atoms share the space.", "Our own script averages the atoms' charges, and gives any maximum of the density on a bond between two like atoms of a non-metal or metalloid to those atoms.", "Electrons between the atoms, as in an electride, count as an atom's unless the density has a maximum there."], "caution": "The crystal's structure or ground state is in some doubt; see the notes after the results.", "values": {"mean_charges_e": {"Ti": 0.87, "Al": -0.29}, "mean_basin_volumes_Å3": {"Ti": 12.2, "Al": 16.6}}, "structure": {"cell": {"a": 3.956}, "sites": [["Ti", "1a", 0, 0, 0], ["Al", "3c", 0, 0.5, 0.5]], "relaxed_in": "r²SCAN", "starting_structure": "a calculated one from the Materials Cloud three-dimensional crystals database, as copied in the data set Massive Atomic Diversity"}, "ground_state": {"method": "r²SCAN", "program": "our DFT code", "energy_above_hull_meV_per_atom": 33, "magnetic_order": "none"}, "notes_on_the_results": {"notes": ["The remaining notes are on the crystal's structure and ground state.", "The crystal lies 33 meV per atom above another structure of this formula, in space group I4/mmm."]}, "run_times": {"this_property": ["Our DFT code, r²SCAN single point with Bader charges (4 atoms, 3,456 k-points): 11 s on 4 vCPUs (Intel Xeon)."]}}